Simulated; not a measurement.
{"formula": "B13C2", "space_group": "R-3m", "property": "core-level binding energy in X-ray photoemission", "of": {"line": "C 1s"}, "method": {"name": "HSE06 without the valence electrons' spin–orbit coupling, with a core electron lifted to the Fermi level on one atom in a supercell of 60 atoms, and the valence electrons relaxed (ΔSCF)", "program": "dft", "known_error": "In our tests without moments, this calculation in HSE06 missed 25 measured lines of B to Ti by 0.45 eV on average, mostly on the low side."}, "notes": ["The energies are the calculation's own, with no measured line to set their scale. In the supercell, the DFT code's search for a lower state of the electrons was off. Satellites, vibrations and surfaces are left out."], "structure": {"cell": {"a": 5.646, "c": 12.091}, "sites": [["B", "3a", 0, 0, 0], ["B", "18h", 0.1054, 0.8946, 0.3868], ["B", "18h", 0.1616, 0.8384, 0.1418], ["C", "6c", 0, 0, 0.1189]], "relaxed_in": "r²SCAN", "starting_structure": "a calculated one from the Materials Project"}, "values": {"binding_energy_from_the_fermi_level_eV": 280.39, "counted_from": "the Fermi level"}, "ground_state": {"method": "r²SCAN", "program": "dft", "energy_above_hull_meV_per_atom": 0, "magnetic_order": "none"}, "notes_on_the_results": {"notes": ["The same calculation in plain r²SCAN gives 281.12 eV. Part of that difference is the core's own, and alike in all of the element's crystals."]}, "run_times": {"this_property": ["HSE06 single point (15 atoms, 6×6×6 k-mesh): 23 s on 16 vCPUs (AMD EPYC).", "HSE06 ΔSCF core-level binding energy from a ground state and a spin-polarised core-hole run (60 atoms, 54 k-points): 10 min on 16 vCPUs (AMD EPYC).", "r²SCAN single point (15 atoms, 6×6×6 k-mesh): 6 s on 4 vCPUs (AMD EPYC).", "r²SCAN ΔSCF core-level binding energy from a ground state and a spin-polarised core-hole run (60 atoms, 54 k-points): 39 s on 16 vCPUs (AMD EPYC).", "Together these used 3.0 vCPU-hours."]}}